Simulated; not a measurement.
{"formula": "RbMg2Cd2Sb3", "space_group": "Pmmm", "property": "Mössbauer parameters", "of": {"nucleus": "121Sb"}, "method": {"name": "r²SCAN+rVV10", "program": "dft", "known_error": "In our tests its isomer shifts missed 16 measured ones by 0.5 mm/s on average, and its quadrupole couplings missed 83 measured ones of various elements, three of them Sb's, by 10% in the median."}, "notes": ["The parameters are for atoms at rest. Velocities are for the γ ray of 37.13 keV. The coupling is eQVzz, for the ground level's tabulated quadrupole moment Q of −543 mb (Stone, IAEA, INDC(NDS)-0833, 2021). A site's number counts its element's sites in the structure's order.", "The isomer shift is against InSb, from the density at the nucleus by a straight line that is fitted to the measured shifts of 16 sites. In our tests that line put InSb itself at +0.47 mm/s, and not at zero. How well it ranks similar crystals hasn't been tested.", "Spin–orbit coupling is left out, which can move the gradients at and beside Sb. In our tests it moved some heavy elements' by next to nothing, and Bi's in Bi₂Se₃ by over half.", "The remaining notes are on the crystal's structure and ground state.", "Without spin–orbit coupling, a narrow gap in r²SCAN+rVV10 of a compound of Sb, Te, Hg or Tl can be too wide as well as too narrow.", "With spin–orbit coupling a gap in r²SCAN+rVV10 is usually too narrow, so it needn't be nearer the real one than the gap without."], "values": {"sites": {"Sb1": {"isomer_shift_mm_per_s": 1.07, "quadrupole_coupling_mm_per_s": 4.76, "Vzz_1e21_V_per_m2": -10.9, "asymmetry": 0.54, "Vzz_axis": "along a"}, "Sb2": {"isomer_shift_mm_per_s": 0.05, "quadrupole_coupling_mm_per_s": 5.42, "Vzz_1e21_V_per_m2": -12.4, "asymmetry": 0.71, "Vzz_axis": "along b"}}, "mean_isomer_shift_mm_per_s": 0.39}, "structure": {"cell": {"a": 4.654, "b": 4.693, "c": 11.231}, "sites": [["Rb", "1a", 0, 0, 0], ["Mg", "2s", 0.5, 0, 0.3357], ["Cd", "2r", 0, 0.5, 0.334], ["Sb", "1c", 0, 0, 0.5], ["Sb", "2t", 0.5, 0.5, 0.1905]], "relaxed_in": "r²SCAN+rVV10", "starting_structure": "a calculated one from the Open Quantum Materials Database"}, "ground_state": {"method": "r²SCAN+rVV10", "program": "dft", "energy_above_hull_meV_per_atom": 0, "magnetic_order": "none"}, "notes_on_the_results": {"notes": ["By Löwdin's projections, Sb1's valence shell holds 1.82 s and 4.88 p electrons, of which the p orbital along the axis of Vzz holds 1.68 electrons, and the two across it 1.60 each on average; Sb2's valence shell holds 1.83 s and 4.60 p electrons, of which the p orbital along the axis of Vzz holds 1.61 electrons, and the two across it 1.49 each on average. These counts move charge from anions to cations, so they compare only between sites with like neighbours, and to about 0.03 electron. In our tests an imbalance of under 0.2 electron followed the gradient poorly. In a few test crystals an s electron was worth about −19 mm/s of shift, and a p electron +1."]}, "run_times": {"this_property": ["r²SCAN+rVV10 single point with electric field gradients (8 atoms, 168 k-points): 36 s on 4 vCPUs (Intel Xeon).", "r²SCAN+rVV10 single point (8 atoms, 168 k-points): 44 s on 4 vCPUs (Intel Xeon).", "Together these used 5.3 vCPU-minutes."]}}